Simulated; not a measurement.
{"formula": "Ag3HfF7", "space_group": "Cm", "property": "Seebeck coefficient against doping and temperature", "of": {"carriers": "electrons"}, "method": {"name": "Boltzmann equation at a constant relaxation time, on r²SCAN's bands with spin–orbit coupling", "program": "The DFT code and BoltzTraP2 26.3.1", "known_error": "In our only tests with gaps over 1 eV in r²SCAN, on three oxides and TiCoSb, whose gaps reach 2.2 eV, it fell short of all 14 measured coefficients, typically by a third."}, "notes": ["BoltzTraP2 interpolated the bands from 150 k-points that symmetry leaves distinct, and misses further points near the edges by about 1 meV.", "Each mass is that of one parabolic band with as many electrons and the same conductivity or Seebeck coefficient.", "The values without an axis are for grains of all orientations side by side. In so low a symmetry the axes are the conductivity's principal ones, which are found anew at each doping and temperature.", "While one sign of carrier conducts, the coefficient depends on how the relaxation time changes with energy, and not on its length. The second set of values has scattering in proportion to the density of states, which in doped crystals missed measurements by more, nearly always falling short, and sometimes had the wrong sign.", "The highest power factor is sought among the dopings of 10¹⁷ to 10²¹ per cm³ that give the coefficient the carriers' own sign, and leave the Fermi level within 0.5 eV of the gap.", "Doping only moves the Fermi level in the static crystal's bands, which is crude at 10²¹ per cm³. Phonon drag and polarons are left out, and whether the crystal can be so doped or so heated isn't calculated.", "The remaining notes are on the crystal's structure and ground state.", "r²SCAN puts Cu's and Ag's filled d levels too high, so such a compound's gap is typically 1 to 2 eV too narrow, and can close."], "structure": {"cell": {"a": 7.723, "b": 7.587, "c": 6.26, "beta": 119.99}, "sites": [["Ag", "2a", 0, 0, 0], ["Ag", "4b", 0.0086, 0.2142, 0.6043], ["Hf", "2a", 0.5547, 0, 0.1056], ["F", "2a", 0.3402, 0, 0.2049], ["F", "2a", 0.6288, 0, 0.8291], ["F", "2a", 0.8664, 0, 0.2779], ["F", "4b", 0.1432, 0.2883, 0.3343], ["F", "4b", 0.364, 0.1878, 0.8619]], "relaxed_in": "r²SCAN", "starting_structure": "a calculated one from the Alexandria database"}, "values": {"net_doping_per_cm3": [1e+18, 1e+19, 1e+20, 1e+21], "seebeck_coefficient_microvolt_per_K": {"300 K": [-441, -247, -88, -21], "600 K": [-531, -335, -153, -42], "900 K": [-585, -387, -198, -62]}, "seebeck_coefficient_with_scattering_by_density_of_states_microvolt_per_K": {"300 K": [-391, -202, -60, -8], "600 K": [-482, -286, -112, -17], "900 K": [-533, -337, -152, -26]}, "seebeck_coefficient_by_axis_microvolt_per_K": {"best conducting": {"300 K": [-440, -247, -88, -21], "600 K": [-531, -334, -152, -42], "900 K": [-584, -386, -198, -62]}, "second": {"300 K": [-441, -248, -89, -22], "600 K": [-532, -336, -154, -44], "900 K": [-587, -389, -201, -65]}, "third": {"300 K": [-440, -247, -88, -20], "600 K": [-530, -334, -152, -39], "900 K": [-583, -386, -197, -56]}}, "conductivity_over_relaxation_time_1e18_per_ohm_m_s": {"300 K": [0.042, 0.42, 4.1, 33], "600 K": [0.041, 0.41, 4.0, 33], "900 K": [0.039, 0.39, 3.8, 32]}, "conductivity_over_relaxation_time_by_axis_1e18_per_ohm_m_s": {"best conducting": {"300 K": [0.05, 0.5, 4.8, 39], "600 K": [0.048, 0.48, 4.7, 39], "900 K": [0.046, 0.46, 4.5, 38]}, "second": {"300 K": [0.04, 0.4, 3.9, 34], "600 K": [0.039, 0.39, 3.8, 33], "900 K": [0.038, 0.38, 3.7, 33]}, "third": {"300 K": [0.036, 0.36, 3.5, 28], "600 K": [0.035, 0.35, 3.4, 27], "900 K": [0.034, 0.33, 3.3, 27]}}, "fermi_level_above_the_conduction_band_bottom_eV": {"300 K": [-0.07, 0.0, 0.11, 0.49], "600 K": [-0.19, -0.07, 0.09, 0.48], "900 K": [-0.33, -0.15, 0.06, 0.47]}, "conductivity_mass_in_electron_masses": {"300 K": [0.67, 0.67, 0.69, 0.84], "600 K": [0.69, 0.69, 0.71, 0.85], "900 K": [0.72, 0.72, 0.73, 0.87]}, "seebeck_mass_in_electron_masses": {"300 K": [0.66, 0.66, 0.67, 0.7], "600 K": [0.67, 0.67, 0.68, 0.7], "900 K": [0.68, 0.68, 0.68, 0.7]}, "highest_power_factor_over_relaxation_time_1e10_W_per_m_K2_s": {"300 K": 3.4, "600 K": 9.4, "900 K": 17}, "doping_at_that_power_factor_per_cm3": {"300 K": 5e+19, "600 K": 1e+20, "900 K": 2e+20}, "seebeck_coefficient_at_that_power_factor_microvolt_per_K": {"300 K": -131, "600 K": -135, "900 K": -138}, "gap_of_these_bands_eV": 1.94}, "ground_state": {"method": "r²SCAN", "program": "dft", "energy_above_hull_meV_per_atom": 14, "magnetic_order": "none"}, "notes_on_the_results": {"notes": ["The bands have a gap of 1.94 eV, against a gap of 2.04 eV without spin–orbit coupling.", "Within 0.3 eV of their bottom, the conduction bands have minima at Γ (one valley)."]}, "run_times": {"this_property": ["r²SCAN+SOC single point with band energies, 3 runs (11 atoms, 60 k-points): from 9 s (bands at 35 k-points) to 26 s (bands at 74 k-points) on 16 vCPUs, summing to 48 s.", "BoltzTraP2, band interpolation and Boltzmann transport (11 atoms, 24 bands, 150 irreducible k-points): 9 s on 4 vCPUs (AMD EPYC).", "BoltzTraP2, band interpolation and search for valleys (11 atoms, 24 bands, 150 irreducible k-points): 3 s on 4 vCPUs (AMD EPYC).", "Together these used 14 vCPU-minutes."]}}